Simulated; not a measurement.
{"formula": "MgSiO3", "space_group": "R-3", "property": "Raman spectrum", "method": {"name": "harmonic modes at Γ, from force constants, Born charges and Raman tensors by perturbation theory in r²SCAN, with Placzek's formula for a powder's areas at 532 nm and 300 K, off resonance", "program": "The DFT code, with our own scripts for the modes, their symmetries and their areas", "known_error": "In our tests on 40 insulators, half of 110 measured Raman lines were met within 1.4%, and nine in ten within 7%; the line of largest area was the one that is measured strongest in 8 of 10 crystals (whose spectra we took from memory), and no efficiency was set against a measured one."}, "notes": ["Strongest means of largest area. Widths aren't calculated, and a narrow line may stand taller.", "Only a few kinds of bond are examined in naming a mode's motion, so it may also stretch others.", "The remaining notes are on the crystal's structure and ground state.", "The gap in r²SCAN is typically 20 to 30% too narrow, by our tests."], "values": {"lines_allowed_by_symmetry": 10, "strongest_line_cm-1": 796, "strongest_line_percent_of_area": 57, "strongest_line_efficiency_1e-9_per_cm_per_sr": 14, "total_efficiency_1e-9_per_cm_per_sr": 25, "lines": [{"frequency_cm-1": 289, "symmetry": "Ag", "area_percent_of_strongest": 7, "kinetic_energy_and_motion": "Mg 82%"}, {"frequency_cm-1": 348, "symmetry": "Eg", "area_percent_of_strongest": 5, "kinetic_energy_and_motion": "O 76%, Mg 23%"}, {"frequency_cm-1": 401, "symmetry": "Eg", "area_percent_of_strongest": 6, "kinetic_energy_and_motion": "Mg 68%, O 31%"}, {"frequency_cm-1": 413, "symmetry": "Ag", "area_percent_of_strongest": 10, "kinetic_energy_and_motion": "Si 84%"}, {"frequency_cm-1": 482, "symmetry": "Eg", "area_percent_of_strongest": 24, "kinetic_energy_and_motion": "O 85%; stretches Si–O"}, {"frequency_cm-1": 498, "symmetry": "Ag", "area_percent_of_strongest": 2, "kinetic_energy_and_motion": "O 96%"}, {"frequency_cm-1": 620, "symmetry": "Eg", "area_percent_of_strongest": 9, "kinetic_energy_and_motion": "Si 84%"}, {"frequency_cm-1": 677, "symmetry": "Ag", "area_percent_of_strongest": 5, "kinetic_energy_and_motion": "O 98%; stretches Si–O"}, {"frequency_cm-1": 796, "symmetry": "Ag", "area_percent_of_strongest": 100, "kinetic_energy_and_motion": "O 99%; stretches Si–O"}, {"frequency_cm-1": 797, "symmetry": "Eg", "area_percent_of_strongest": 8, "kinetic_energy_and_motion": "O 96%; stretches Si–O"}], "optical_modes_by_where_symmetry_allows_them": {"Raman": "5Ag + 5Eg", "infrared": "4Au + 4Eu"}, "mean_electronic_permittivity": 3.0}, "measured": ["Measured on MgSiO3 (Pbca): electronic permittivity 2.76 (along a, 60 K, polarised infrared reflectance).", "Measured on MgSiO3 (Pbca): electronic permittivity 2.66 (along c, 60 K, polarised infrared reflectance)."], "structure": {"cell": {"a": 4.731, "c": 13.562}, "sites": [["Mg", "6c", 0, 0, 0.1404], ["Si", "6c", 0, 0, 0.3422], ["O", "18f", 0.0113, 0.3807, 0.9264]], "relaxed_in": "r²SCAN", "starting_structure": "a calculated one from the Materials Project"}, "ground_state": {"method": "r²SCAN", "program": "dft", "energy_above_hull_meV_per_atom": 109, "magnetic_order": "none"}, "notes_on_the_results": {"notes": ["In the vibration at 796 cm⁻¹, with the largest move of an atom taken as 0.1 Å, the first-order changes of length include +0.04 to +0.08 Å for Si–O (1.76 to 1.83 Å long, and changing most at 1.76) and −0.08 to −0.06 Å for Mg–O (1.99 to 2.17 Å long, and changing most at 1.99).", "A separate calculation of its harmonic spectrum, by frozen waves, found no imaginary mode at its own wavevectors.", "The remaining notes are on the crystal's structure and ground state.", "The crystal lies 109 meV per atom above another structure of this formula, a measured one (COD 1548551) in space group P2_1/c."]}, "run_times": {"this_property": ["r²SCAN DFPT Γ-point phonons, permittivity and Born charges with their ground state (10 atoms, 100 k-points, further k-points of its own for the field's response): 11 s on 16 vCPUs (AMD EPYC).", "r²SCAN DFPT Raman tensors and χ⁽²⁾ with their ground state (10 atoms, 4×4×4 k-mesh, further k-points of its own for the field's response): 12 s on 16 vCPUs (AMD EPYC).", "Together these used 6.1 vCPU-minutes."]}}